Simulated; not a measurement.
{"formula": "CaLa2S4", "space_group": "I-42d", "property": "piezoelectric response", "method": {"name": "r²SCAN, from the Berry phases and stresses of strained cells, the Born charges and the vibrations at Γ, at 0 K", "program": "dft", "known_error": "In our tests of r²SCAN on three crystals like wurtzite, d₃₃ was 2 to 20% from the measured one, and a soft crystal's coefficients, or those whose electrons' and atoms' parts largely cancel, can be much further off."}, "notes": ["The coefficients are the independent ones of one domain, in Voigt's notation, with x along a and y in the plane of a and b. e is for a held strain, and d for a free crystal. Both change sign in the inverted crystal.", "The remaining notes are on the crystal's structure and ground state.", "The gap in r²SCAN is typically 20 to 30% too narrow, by our tests."], "structure": {"cell": {"a": 8.686, "c": 8.749}, "sites": [["Ca", "4a", 0, 0, 0], ["La", "8d", 0.3689, 0.25, 0.125], ["S", "16e", 0.0721, 0.181, 0.3041]], "relaxed_in": "r²SCAN", "starting_structure": "a calculated one from the Materials Project"}, "values": {"largest_longitudinal_e_C_per_m2": 0.43, "largest_longitudinal_d_pC_per_N": 7.2, "largest_shear_d_pC_per_N": 15.0, "size_of_hydrostatic_d_pC_per_N": 0.0, "largest_longitudinal_g_mV_m_per_N": 37.9, "largest_thickness_coupling_k2_percent": 0.9, "largest_shear_thickness_coupling_k2_percent": 2.6, "largest_clamped_film_e31f_C_per_m2": 0.53, "largest_harvesting_figure_GPa": 1.4, "e_C_per_m2": {"e14": -0.34, "e36": -0.43}, "d_pC_per_N": {"d14": -11.3, "d36": -15.0}, "elastic_constants_GPa": {"C11": 133, "C12": 31.2, "C13": 38.5, "C33": 122, "C44": 30.4, "C66": 28.4}}, "ground_state": {"method": "r²SCAN", "program": "dft", "energy_above_hull_meV_per_atom": 14, "magnetic_order": "none"}, "notes_on_the_results": {"notes": ["The longitudinal e is largest in size along (x, y, z) = (0.58, 0.58, 0.58), at −0.43 C/m². Of that, −0.15 comes from the electrons with the atoms held, and −0.28 from the atoms' shifts.", "A plate's most nearly longitudinal thickness vibration has a coupling k² of up to 0.9%, with the plate's normal along (x, y, z) = (0.58, 0.58, 0.57). Along it, the static permittivity with the cell held is 21.0, and the stiffness against stretching is 107 GPa. A shear thickness vibration's k² is up to 2.6%, with the normal along (x, y, z) = (0.73, 0.00, 0.69). Its motion is along (x, y, z) = (0.00, 1.00, 0.00), with an e of 0.38 C/m² in size and a stiffness at zero field of 29.3 GPa. The static permittivity along that normal is 21.5.", "In a film that its substrate holds in the plane, the transverse coefficient e₃₁,f, which is the charge on its faces for a stretch in the plane, is up to 0.53 C/m² in size, with the film's normal along (x, y, z) = (0.41, 0.41, 0.82). With that normal, e₃₁,f is +0.53 C/m² for a stretch along (x, y, z) = (0.71, −0.71, 0.00), against +0.09 for one across that. Of the +0.53, +0.16 comes from the electrons with the atoms held, and +0.37 from the atoms' shifts, to which the vibration at 81 cm⁻¹ (62% La and 33% Ca, by kinetic energy) gives +0.27. The harvesting figure e₃₁,f²/ε is up to 1.4 GPa, with the normal along (x, y, z) = (0.42, 0.42, 0.80), where the film's relative permittivity is 22.5.", "In size, the largest longitudinal d is 7.2 pC/N, along (x, y, z) = (0.58, 0.58, 0.58). The largest voltage coefficient g of a plate with electrodes on its faces, which is d over the free crystal's permittivity, both along its normal, is 37.9 mV m/N, along (x, y, z) = (0.59, 0.59, 0.55). The largest shear coefficient of any cut is 15.0 pC/N in size, with the field along c, and the shear in the plane normal to the field. The crystal isn't polar, so an equal pressure on all sides gives no polarisation."]}, "run_times": {"this_property": ["r²SCAN DFPT Γ-point phonons, permittivity and Born charges with their ground state (14 atoms, 45 k-points, further k-points of its own for the field's response): 3.8 min on 4 vCPUs (Intel Xeon Platinum 8375C).", "r²SCAN single point with Berry-phase polarisation, 5 runs (14 atoms, 4×4×4 k-mesh): 20 to 31 s each on 4 vCPUs (Intel Xeon), summing to 2.2 min.", "Together these used 24 vCPU-minutes."]}}